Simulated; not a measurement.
{"subject": "Diffusion of one Cl adatom on bare RuO₂(110)", "series": ["Adatoms on bare RuO₂(110), in which the adatom changes", "Cl adatoms on bare faces of compounds and semiconductors, in which the substrate changes"], "substrate": "The cell has Ru₃₆O₇₂ and one adatom, in 11.25 × 11.25 Å at 112°, and is 24.3 Å high. The slab was cut from the bulk crystal, with 3 trilayers. The lowest is held at the bulk's places. Its lattice constants are r²SCAN+rVV10's. This slab's lowest state is magnetic in r²SCAN+rVV10, and more weakly so in RPBE, which wasn't checked against a measurement. In rev-vdW-DF2 the slab's moments of over 0.3 μB are all parallel. The clean slab was relaxed in each semilocal method, also from one random shake, which found nothing lower by over 0.02 eV.", "method": {"rev-vdW-DF2": "Plane-wave PAW in the DFT code, with a cutoff of 510 eV (the middle of a smooth one), 3 × 3 k-points centred on Γ, Gaussian smearing of 0.15 eV extrapolated to zero, and a dipole correction. Spin is collinear, with a free moment. Each site and saddle is converged to 0.03 eV/Å on DFT's own forces, and each saddle's DFT curvature along its path is negative or nearly zero, unless a doubt says otherwise. Forces had an SCF tolerance of 1e-6 eV an atom, which is looser than the default. Each energy had the default, and the program's search for lower electronic states. In a magnetic slab that search keeps the order of the slab's moments.", "r²SCAN+rVV10": "Converged in the same way in the same cell, with a cutoff of 570 eV. Its points began at rev-vdW-DF2's, and it had no search of its own for other sites or paths.", "RPBE": "Converged in the same way in the same cell, with a cutoff of 510 eV. Its points began at rev-vdW-DF2's, and it had no search of its own for other sites or paths.", "search": "The learned potential PET-MAD-S v1.6.0 and then PET-OMAD-S v1.0.0, corrected to this case's 68 rev-vdW-DF2 points, proposed the structures. From 11 unlike places it found 4 sites and traced 4 paths between sites. Exchange with the surface's atoms isn't covered. Every energy here is DFT's, but which sites a saddle joins, and the stability of each point in other directions, rest on that corrected potential.", "left_out": "The energies have no zero-point or thermal part, and no spin–orbit coupling. The cell is neutral, and the surface has no defects but those named."}, "known_errors": ["Against 87 measured barriers on flat faces, mostly of metals, r²SCAN+rVV10's median error is 26% (0.08 eV), more often too high than too low, which misses our mark of 20%. Between cases that share an adatom or a substrate and differ by over 0.1 eV, it has the right order in 169 of 186 pairs, with a mean error of 47% of the mean difference. The measurements have errors too, and those of different laboratories sometimes differ severalfold. Only 9 of them aren't on metals (Ge(001), Si(001), TiO2(110), graphene), and there the median error is 31% (0.09 eV), or 26% in PBEsol.", "Against 26 measured adsorption energies of metal atoms, nearly all on metals, r²SCAN+rVV10's median error is 26% (0.53 eV; always guessing the measured median gives 15%), and it binds too strongly in 21. That misses our mark of 10%.", "A harder search from other starts, begun on another potential, was made for 19 random cases of this sort (4 slower ones, on the less symmetric faces above all, had not ended, and may do worse). It changed 1 of 18 barriers by over 0.03 eV (+0.12 eV), and 3 more had a value in only one of the searches. Rearranged structures are only met by chance, and it met one over 0.1 eV below the usual search's lowest in 4 of those cases. In one its lowest site was 0.1 eV (3%) lower.", "Thicker or wider slabs of this sort weren't tried with an adatom."], "meanings": "An adsorption energy is from the clean slab and the free atom, and is negative where the atom binds. A barrier for hopping is the highest saddle on the lowest route that was found from the adatom's lowest site to a copy of it, less that site's energy. A structure counts as rearranged, and not as a site, if an atom of the slab has left its place, or if the adatom lies over 2 Å below where it would touch the slab from above (by covalent radii).", "energies_eV": {"barrier for hopping, in the easiest direction": {"rev-vdW-DF2": 0.457, "r²SCAN+rVV10": 0.621, "RPBE": 0.564}, "adsorption energy": {"rev-vdW-DF2": -3.013, "r²SCAN+rVV10": -2.991, "RPBE": -2.464}}, "not_found": ["rev-vdW-DF2 has no barrier for hopping in any other direction, as it didn't converge on a saddle at the top of the path."], "agreement_between_methods": ["The barrier for hopping spans 0.164 eV among these 3 methods, or 30% of their mean size.", "The adsorption energy spans 0.549 eV among these 3 methods, or 19% of their mean size.", "They agree on the sign of each energy that more than one of them gives."], "rates_per_second": {"about": "At 25, 100, 250 and 400 °C, for crossing one copy of that saddle from the site that its barrier counts from, by transition-state theory with no tunnelling or recrossing. Every method takes rev-vdW-DF2's prefactors, which treat the adatom alone, on a held slab, as a quantum harmonic oscillator. The prefactors haven't been checked against measurements, and an error of 0.1 eV in a barrier changes a rate 49-fold at 25 °C and 5.6-fold at 400 °C.", "hopping, in the easiest direction": {"prefactor": "2.8e12, 2.8e12, 2.8e12, 2.7e12 (from vibrations of 2.9, 3.4 and 9.0 THz at the site, and 4.1 and 8.0 THz across the saddle)", "rev-vdW-DF2": "5.3e4, 1.9e6, 1.1e8, 1.0e9", "r²SCAN+rVV10": "8.9e1, 1.1e4, 2.9e6, 6.2e7", "RPBE": "8.2e2, 6.7e4, 1.0e7, 1.6e8", "fastest_over_slowest": "5.9e2, 1.6e2, 38, 17"}}, "routes_in_rev-vdW-DF2": {"barrier for hopping, in the easiest direction": "The route runs along the [001] rows. On the corrected potential the route has 2 moves, of 1.6 and 1.6 Å, and advances by (-2.6, 1.7) Å."}, "sites_and_saddles_in_rev-vdW-DF2": {"lowest site": {"nearest_neighbours_A": "1 Ru at 2.29", "height_over_the_clean_slab's_outermost_atom_A": 1.11, "most_displaced_atom_of_the_slab": "Ru, by 0.14 Å", "adatom's_Bader_charge_e": -0.42, "adatom's_Hirshfeld_moment_muB_along_the_top_layer's": 0.01, "change_in_the_work_function_eV": 0.5, "atoms_around_the_adatom_A": "Cl 0.00 0.00 0.00; Ru 0.01 0.01 -2.29; O -1.96 -0.11 -2.32; O 0.63 -1.86 -2.32; O -0.61 1.89 -2.31; O 1.98 0.13 -2.31; O -1.77 -2.61 -1.14; O 1.78 2.63 -1.14; Ru -2.56 1.75 -2.45; Ru 2.58 -1.73 -2.45; Ru -3.05 -1.72 -2.22; Ru -0.47 -3.47 -2.22; Ru 0.49 3.49 -2.22; Ru 3.07 1.75 -2.22"}, "saddle of the hop in the easiest direction": {"energy_over_the_lowest_site_eV": 0.457, "nearest_neighbours_A": "1 Ru at 2.42, 2 O at 2.77, 1 Ru at 2.80", "height_over_the_clean_slab's_outermost_atom_A": 0.95, "most_displaced_atom_of_the_slab": "O, by 0.31 Å", "adatom's_Bader_charge_e": -0.44, "adatom's_Hirshfeld_moment_muB_along_the_top_layer's": 0.0, "change_in_the_work_function_eV": 0.47, "adatom's_rough_share_of_the_motion_along_the_path": 0.84, "atoms_around_the_adatom_A": "Cl 0.00 0.00 0.00; Ru 0.84 -0.57 -2.19; O -1.06 -0.95 -2.37; O 0.49 1.34 -2.37; Ru -1.42 0.96 -2.22; O 2.80 2.01 -0.97; O 2.87 -0.52 -2.08; O 1.54 -2.47 -2.08; O -0.83 -3.34 -0.97; O 0.25 3.72 -0.96; O -3.37 -1.62 -0.96; Ru 1.54 2.88 -2.10; Ru -2.11 -2.50 -2.10; O -2.11 2.86 -2.08; O -3.44 0.90 -2.08"}, "other site 1": {"energy_over_the_lowest_site_eV": 0.446, "nearest_neighbours_A": "2 Ru at 2.55", "height_over_the_clean_slab's_outermost_atom_A": 0.9, "most_displaced_atom_of_the_slab": "O, by 0.34 Å", "adatom's_Bader_charge_e": -0.43, "adatom's_Hirshfeld_moment_muB_along_the_top_layer's": 0.0, "change_in_the_work_function_eV": 0.44, "atoms_around_the_adatom_A": "Cl 0.00 0.00 0.00; Ru 1.11 -0.76 -2.16; Ru -1.11 0.76 -2.16; O 0.78 1.15 -2.36; O -0.78 -1.15 -2.36; O 3.08 1.81 -0.92; O 0.54 3.53 -0.92; O -0.54 -3.53 -0.92; O -3.08 -1.81 -0.92; O 3.14 -0.71 -2.03; O 1.82 -2.66 -2.03; O -1.82 2.66 -2.03; O -3.14 0.71 -2.03; Ru 1.83 2.70 -2.05; Ru -1.83 -2.70 -2.05"}}, "clean_surface": {"work_function_eV": {"rev-vdW-DF2": 5.67, "r²SCAN+rVV10": 5.67, "RPBE": 5.34}, "top_layer's_d_band_centre_from_the_Fermi_level_eV": {"rev-vdW-DF2": {"Ru": -1.2}}, "largest_Hirshfeld_moment_of_an_atom_muB": {"rev-vdW-DF2": 0.47, "r²SCAN+rVV10": 1.47, "RPBE": 0.63}}, "free_atom": {"moment_muB": {"rev-vdW-DF2": 1.0, "r²SCAN+rVV10": 1.0, "RPBE": 1.0}}, "run_times": ["r²SCAN+rVV10 relaxation of a clean slab (108 atoms): 1,003 s on 16 vCPUs (AMD EPYC).", "rev-vdW-DF2 relaxation of a clean slab, 2 runs (108 atoms): 111 to 1,212 s each on 16 vCPUs (AMD EPYC).", "search for sites and paths on the learned potential PET-MAD-S v1.6.0 (109 atoms): 921 s on 8 vCPUs (Intel Xeon).", "rev-vdW-DF2 single points that steer the search in the DFT code, 8 runs (109 atoms): 162 to 736 s each on 16 vCPUs (AMD EPYC, Intel Xeon, Intel Xeon 6975P-C).", "search for sites and paths on the learned potential PET-OMAD-S v1.0.0, corrected to the DFT points so far, 8 runs (109 atoms): 576 to 1,444 s each on 8 vCPUs (AMD EPYC).", "rev-vdW-DF2 points that settle a minimum, and its search for lower states, in the DFT code, 2 runs (109 atoms): 688 to 1,716 s each on 16 vCPUs (Intel Xeon).", "rev-vdW-DF2 points that settle a saddle, and its search for lower states, in the DFT code, 8 runs (109 atoms): 558 to 4,360 s each on 16 vCPUs (AMD EPYC, Intel Xeon, Intel Xeon Platinum 8488C).", "rev-vdW-DF2 single point of a clean slab, with the search for lower states, in the DFT code (108 atoms): 572 s on 16 vCPUs (AMD EPYC).", "rev-vdW-DF2 states of a free atom in the DFT code (1 atoms): 149 s on 8 vCPUs (AMD EPYC).", "rev-vdW-DF2 single points for the adatom's vibrations in the DFT code, 2 runs (109 atoms): 474 to 592 s each on 16 vCPUs (AMD EPYC, Intel Xeon).", "r²SCAN+rVV10 single point of a clean slab, with the search for lower states, in the DFT code (108 atoms): 760 s on 16 vCPUs (AMD EPYC).", "r²SCAN+rVV10 states of a free atom in the DFT code (1 atoms): 914 s on 8 vCPUs (Intel Xeon).", "r²SCAN+rVV10 points that settle a minimum, and its search for lower states, in the DFT code (109 atoms): 535 s on 32 vCPUs (AMD EPYC).", "r²SCAN+rVV10 points that settle a saddle, and its search for lower states, in the DFT code (109 atoms): 1,384 s on 32 vCPUs (Intel Xeon).", "RPBE relaxation of a clean slab, 2 runs (108 atoms): 69 to 677 s each on 16 vCPUs (AMD EPYC, Intel Xeon).", "RPBE single point of a clean slab, with the search for lower states, in the DFT code (108 atoms): 372 s on 16 vCPUs (AMD EPYC).", "RPBE states of a free atom in the DFT code (1 atoms): 71 s on 8 vCPUs (Intel Xeon).", "RPBE points that settle a minimum, and its search for lower states, in the DFT code (109 atoms): 2,249 s on 16 vCPUs (Intel Xeon).", "RPBE points that settle a saddle, and its search for lower states, in the DFT code (109 atoms): 924 s on 16 vCPUs (AMD EPYC)."]}